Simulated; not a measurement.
{"formula": "La2Ni2Zn", "space_group": "Immm", "property": "shifts of the vibrations at Γ with pressure", "method": {"name": "harmonic modes at Γ, from force constants by perturbation theory in r²SCAN, in cells with 2% less and more volume, with the shape and atoms relaxed", "program": "The DFT code, with our own scripts for the modes and their slopes", "known_error": "In our only test on a metal, Sb, the slope was nearly twice the measured one, while in 14 insulators without moments, half of 62 measured slopes, all under 10 cm⁻¹ per GPa, were met within 0.4."}, "notes": ["A Grüneisen parameter is −d ln ν/d ln V, and a slope is that times the frequency over the bulk modulus, both at zero pressure and 0 K.", "In our tests, two codes' Grüneisen parameters differed by up to 0.15 for lines above 170 cm⁻¹, and mostly by up to 0.4 for those from 90 to 150, and none under 90 was compared. For a line near 90 cm⁻¹ that pressure softens fast, they were −5.9 and −4.4.", "In our tests on 20 non-magnetic metals in r²SCAN, 1.5 times the k-points along each axis changed the highest line's Grüneisen parameter by 3% or less in 18, and by 10 and 14% in the other two.", "The k-points can move a metal's low modes far: in our tests a denser mesh raised one by half in one metal, and made a large imaginary one real in another."], "caution": "Some of these results are doubtful; see the notes after them.", "structure": {"cell": {"a": 4.41, "b": 5.48, "c": 8.415}, "sites": [["La", "4i", 0, 0, 0.3033], ["Ni", "4g", 0, 0.2473, 0], ["Zn", "2b", 0, 0.5, 0.5]], "relaxed_in": "r²SCAN", "starting_structure": "a calculated one from the Materials Project"}, "values": {"highest_mode_slope_cm-1_per_GPa": 4.6, "highest_mode_gruneisen_parameter": 1.9, "least_gruneisen_parameter_of_modes_from_50_cm-1": 0.0, "modes": [{"frequency_cm-1": 84, "symmetry": "Ag", "allowed_in": "Raman", "gruneisen_parameter": 3.5, "slope_cm-1_per_GPa": 4.0, "kinetic_energy_and_motion": "La 56%, Ni 44%"}, {"frequency_cm-1": 91, "symmetry": "B2u", "allowed_in": "infrared", "gruneisen_parameter": 1.4, "slope_cm-1_per_GPa": 1.7, "kinetic_energy_and_motion": "Ni 72%, La 28%"}, {"frequency_cm-1": 93, "symmetry": "B2g", "allowed_in": "Raman", "gruneisen_parameter": 0.8, "slope_cm-1_per_GPa": 1.0, "kinetic_energy_and_motion": "La 100%"}, {"frequency_cm-1": 98, "symmetry": "B1u", "allowed_in": "infrared", "gruneisen_parameter": 3.2, "slope_cm-1_per_GPa": 4.3, "kinetic_energy_and_motion": "Ni 58%, La 37%"}, {"frequency_cm-1": 105, "symmetry": "B3u", "allowed_in": "infrared", "gruneisen_parameter": 1.6, "slope_cm-1_per_GPa": 2.3, "kinetic_energy_and_motion": "Ni 40%, La 40%, Zn 20%"}, {"frequency_cm-1": 109, "symmetry": "B3g", "allowed_in": "Raman", "gruneisen_parameter": 0.0, "slope_cm-1_per_GPa": 0.1, "kinetic_energy_and_motion": "Ni 77%, La 23%"}, {"frequency_cm-1": 122, "symmetry": "B3g", "allowed_in": "Raman", "gruneisen_parameter": 2.0, "slope_cm-1_per_GPa": 3.3, "kinetic_energy_and_motion": "La 77%, Ni 23%"}, {"frequency_cm-1": 124, "symmetry": "B1u", "allowed_in": "infrared", "gruneisen_parameter": 0.9, "slope_cm-1_per_GPa": 1.6, "kinetic_energy_and_motion": "Zn 81%, Ni 17%"}, {"frequency_cm-1": 124, "symmetry": "B1g", "allowed_in": "Raman", "gruneisen_parameter": 2.1, "slope_cm-1_per_GPa": 3.6, "kinetic_energy_and_motion": "Ni 100%"}, {"frequency_cm-1": 134, "symmetry": "Ag", "allowed_in": "Raman", "gruneisen_parameter": 3.1, "slope_cm-1_per_GPa": 5.6, "kinetic_energy_and_motion": "Ni 56%, La 44%"}, {"frequency_cm-1": 166, "symmetry": "B2u", "allowed_in": "infrared", "gruneisen_parameter": 1.8, "slope_cm-1_per_GPa": 4.0, "kinetic_energy_and_motion": "Zn 86%"}, {"frequency_cm-1": 178, "symmetry": "B3u", "allowed_in": "infrared", "gruneisen_parameter": 1.9, "slope_cm-1_per_GPa": 4.6, "kinetic_energy_and_motion": "Zn 65%, Ni 34%"}], "bulk_modulus_GPa": 74, "percent_change_of_axes_for_1_percent_of_volume": {"a": 0.26, "b": 0.41, "c": 0.33}}, "ground_state": {"method": "r²SCAN", "program": "dft", "energy_above_hull_meV_per_atom": 3, "magnetic_order": "none"}, "notes_on_the_results": {"notes": ["If it's really a metal, free electrons largely hide the infrared lines.", "A separate calculation of its harmonic spectrum, by frozen waves, found no imaginary mode at its own wavevectors."]}, "run_times": {"this_property": ["r²SCAN relaxation in a fixed cell, 6 runs (5 atoms, 864 k-points, 3 steps): 9 to 14 s each on 16 vCPUs (AMD EPYC), summing to 69 s.", "r²SCAN DFPT Γ-point phonons with their ground state, 3 runs (5 atoms, 864 k-points): 4.2 to 5.4 min each on 16 vCPUs (AMD EPYC), summing to 14 min.", "Together these used 4.1 vCPU-hours."]}}